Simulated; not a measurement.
{"material": "TaRu on β-Ga₂O₃(001)", "family": "contacts to zinc oxide and gallium oxide", "design": {"semiconductor": "beta-Ga2O3", "face": "(001)", "contact": "TaRu"}, "name": "TaRu on β-Ga₂O₃(001)", "semiconductor": "beta-Ga2O3", "semiconductor_face": "(001)", "contact": "TaRu", "contact_structure": "relaxed from COD 1523017", "contact_space_group": "P4/mmm", "spin": "none, so any magnetic order is left out", "terminating_element": null, "segregated_element": null, "method": "Periodic cells of alternating semiconductor and contact, each with two interfaces and its own orientation of the contact, which takes the strain. The learned potential PET-MAD chose each cell's endings and arrangement. The DFT code then relaxed all but the semiconductor's middle in r²SCAN (PAW, 480 eV). A barrier joins r²SCAN's Fermi level to the bulk's HSE06 band edges through the electrostatic potential in that middle. It and the interface energy are means of the cell's two interfaces. The interface energy is against the bulk semiconductor and the strained contact, whose strain energy is the learned potential's, at the chemical potentials given, which are in the middle of any range that is left free, and against the pure element for any added atoms. That with no reservoir has each cell at the potentials that favour it least, of those that the two crystals allow. A relaxation has settled once its forces are under 0.12 eV/Å and the next step promises under 0.03 eV, or once they are under 0.35 eV/Å and two steps have gained under 0.03 eV.", "check_against_measurements": {"summary": "This method failed its comparison with measurements on such contacts. Against published electron barriers of 28 contacts on ZnO and β-Ga₂O₃, it was 0.57 eV off (root mean square), and 0.28 eV too low on average. The difference between two contacts was 0.75 eV off, which is worse than the 0.25 eV of predicting none, as it makes barriers vary with the metal far more than measured ones do. Compounds and interface energies are unchecked. That comparison came before the search was made to favour stoichiometric faces, and a rerun of most of its cases was still worse than predicting none. The calculated gaps of ZnO and β-Ga₂O₃ are only 2.50 and 4.19 eV, against a measured 3.35 (as quoted in Allen's thesis, University of Canterbury, 2008) and 4.88 (as quoted by Mock et al., Physical Review B 96, 245205, 2017), so hole barriers are probably too low. So these values are this method's, and aren't known to be a real contact's.", "properties": {}}, "notes": ["every interface is clean and at 0 K; the search lets the outer 3 to 4 Å of each crystal mix, which for a reactive metal can take up most or all of the contact, as that may be only 11 Å thick", "the search is short and can miss the lowest arrangement, and the barriers have no image lowering or band bending", "the k-mesh is shifted to leave out the zone's centre, so states at a band's very edge aren't sampled; a negative barrier means that the Fermi level lies in the band, and its size is rough", "in choosing the cells, any more or less O than a stoichiometric face has was priced at whichever end of the semiconductor's range of chemical potentials favours it least"], "caution": "Some of these results are doubtful; see the notes after them.", "electron_barrier_eV": 0.28, "hole_barrier_eV": 3.91, "hse06_band_gap_eV": 4.19, "interface_energy_J_per_m2": 0.25, "interface_energy_with_no_reservoir_J_per_m2": 0.82, "values_are": "means over the cells", "cells_without_a_result": 0, "barrier_standard_error_eV": 0.23, "barrier_standard_error_is": "from these cells' scatter", "chemical_potentials_against_the_elements_eV": {"Ga": -2.61, "O": -1.74, "Ta": -0.35, "Ru": -0.35}, "cells": [{"contact_face": "(001)", "contact_strains_percent": [0.6, -0.3], "area_angstrom2": 74.5, "formula": "Ga64O96Ru32Ta34", "electron_barrier_eV": 0.75, "hole_barrier_eV": 3.44, "interface_energy_J_per_m2": 0.29, "k_mesh": [4, 2, 1], "largest_force_eV_per_angstrom": 0.112, "relaxation_settled": true, "thickest_mixed_layer_angstrom": 0.5, "contact_atoms": 66, "contact_atoms_over_3.6_angstrom_from_the_semiconductors": 34, "structure_from_the_learned_potential": {"lattice_angstrom": [[-6.077, 0.0, 0.0], [0.0, -12.256, 0.0], [0.007, 2.382, 37.634]], "species": ["Ru", "Ru", "Ru", "Ru", "Ru", "Ru", "Ru", "Ru", "Ga", "Ga", "Ta", "Ga", "Ta", "Ta", "Ta", "Ta", "O", "O", "O", "O", "O", "O", "O", "O", "Ga", "Ga", "Ga", "Ga", "Ga", "O", "O", "O", "O", "O", "O", "O", "O", "Ga", "Ga", "Ga", "Ga", "O", "O", "O", "O", "Ga", "Ga", "Ga", "Ga", "O", "O", "O", "O", "O", "O", "O", "O", "Ga", "Ga", "Ga", "Ga", "O", "O", "O", "O", "Ga", "Ga", "Ga", "Ga", "O", "O", "O", "O", "O", "O", "O", "O", "Ga", "Ga", "Ga", "Ga", "O", "O", "O", "O", "Ga", "Ga", "Ga", "Ga", "O", "O", "O", "O", "O", "O", "O", "O", "Ga", "Ga", "Ga", "Ga", "O", "O", "O", "O", "Ga", "Ga", "Ga", "Ga", "O", "O", "O", "O", "O", "O", "O", "O", "Ga", "Ga", "Ga", "Ga", "O", "O", "O", "O", "Ga", "Ga", "Ga", "Ga", "O", "O", "O", "O", "O", "O", "O", "O", "Ga", "Ga", "Ga", "Ga", "O", "O", "O", "O", "Ga", "Ga", "Ga", "Ga", "O", "O", "O", "O", "O", "O", "O", "O", "Ga", "Ga", "Ga", "Ga", "Ga", "O", "O", "O", "O", "O", "O", "O", "O", "Ta", "Ta", "Ta", "Ta", "Ta", "Ga", "Ga", "Ga", "Ru", "Ru", "Ru", "Ru", "Ru", "Ru", "Ru", "Ru", "Ta", "Ta", "Ta", "Ta", "Ta", "Ta", "Ta", "Ta", "Ru", "Ru", "Ru", "Ru", "Ru", "Ru", "Ru", "Ru", "Ta", "Ta", "Ta", "Ta", "Ta", "Ta", "Ta", "Ta", "Ru", "Ru", "Ru", "Ru", "Ru", "Ru", "Ru", "Ru", "Ta", "Ta", "Ta", "Ta", "Ta", "Ta", "Ta", "Ta"], "cartesian_positions_angstrom": [[-0.626, -11.685, -13.828], [-3.679, -11.688, -13.828], [-3.816, -5.638, -13.786], [-0.774, -5.634, -13.794], [-0.673, -8.766, -13.591], [-3.74, -8.764, -13.556], [-3.769, -2.634, -13.701], [-0.732, -2.638, -13.687], [-2.199, -1.071, -12.329], [-5.233, -1.103, -12.321], [-2.263, -7.208, -12.252], [-5.312, -7.204, -12.252], [-5.05, -10.427, -11.881], [-1.975, -10.347, -11.869], [-5.582, -4.205, -11.894], [-2.536, -4.144, -11.879], [-1.944, -12.25, -10.803], [-4.942, -12.289, -10.794], [-2.587, -5.96, -10.705], [-5.647, -6.084, -10.703], [-4.087, -4.02, -10.576], [-1.006, -4.022, -10.559], [-0.42, -10.271, -10.509], [-3.523, -10.25, -10.377], [-2.762, -8.46, -9.95], [-0.238, -11.972, -9.424], [-3.285, -12.019, -9.418], [-4.284, -5.715, -9.404], [-1.231, -5.697, -9.376], [-4.128, -7.596, -8.937], [-1.41, -7.558, -8.774], [-0.146, -1.436, -8.745], [-3.179, -1.47, -8.729], [-1.687, -11.532, -8.226], [-4.722, -11.557, -8.201], [-2.866, -5.422, -8.148], [-5.871, -5.543, -8.139], [-4.672, -1.356, -7.491], [-1.618, -1.366, -7.495], [0.006, -7.49, -7.384], [-2.977, -7.394, -7.34], [-4.564, -3.267, -7.188], [-1.482, -3.276, -7.189], [-3.019, -9.328, -7.214], [-6.071, -9.35, -7.18], [-4.544, -10.323, -6.832], [-1.52, -10.341, -6.823], [-6.053, -4.192, -6.769], [-3.022, -4.124, -6.777], [-4.546, -7.068, -6.298], [-3.084, -0.942, -6.26], [-1.48, -7.003, -6.249], [-0.056, -0.923, -6.257], [-4.551, -10.729, -5.054], [-3.04, -4.668, -5.04], [-1.519, -10.737, -5.048], [0.004, -4.686, -5.026], [-4.557, -7.505, -4.484], [-3.038, -1.377, -4.484], [-1.519, -7.505, -4.484], [0.0, -1.377, -4.484], [-4.557, -2.371, -4.196], [-3.038, -8.498, -4.196], [-1.519, -2.371, -4.196], [0.0, -8.498, -4.196], [-4.557, -4.28, -3.866], [-3.038, -10.408, -3.866], [-1.519, -4.28, -3.866], [0.0, -10.408, -3.866], [-4.557, -6.171, -3.178], [-3.038, -0.043, -3.178], [-1.519, -6.171, -3.178], [0.0, -0.043, -3.178], [-4.557, -10.242, -2.462], [-3.038, -4.115, -2.462], [-1.519, -10.242, -2.462], [0.0, -4.115, -2.462], [-4.557, -12.133, -1.775], [-3.038, -6.005, -1.775], [-1.519, -12.133, -1.775], [0.0, -6.005, -1.775], [-4.557, -1.787, -1.445], [-3.038, -7.915, -1.445], [-1.519, -1.787, -1.445], [0.0, -7.915, -1.445], [-4.557, -8.908, -1.156], [-3.038, -2.78, -1.156], [-1.519, -8.908, -1.156], [0.0, -2.78, -1.156], [-4.557, -5.652, -0.616], [-3.038, -11.78, -0.616], [-1.519, -5.652, -0.616], [0.0, -11.78, -0.616], [-4.557, -9.376, 0.616], [-3.038, -3.248, 0.616], [-1.519, -9.376, 0.616], [0.0, -3.248, 0.616], [-4.557, -6.119, 1.156], [-3.038, -12.247, 1.156], [-1.519, -6.119, 1.156], [0.0, -12.247, 1.156], [-4.557, -0.985, 1.445], [-3.038, -7.113, 1.445], [-1.519, -0.985, 1.445], [0.0, -7.113, 1.445], [-4.557, -2.894, 1.775], [-3.038, -9.022, 1.775], [-1.519, -2.894, 1.775], [0.0, -9.022, 1.775], [-4.557, -4.785, 2.462], [-3.038, -10.913, 2.462], [-1.519, -4.785, 2.462], [0.0, -10.913, 2.462], [-4.557, -8.857, 3.178], [-3.038, -2.729, 3.178], [-1.519, -8.857, 3.178], [0.0, -2.729, 3.178], [-4.557, -10.747, 3.866], [-3.038, -4.619, 3.866], [-1.519, -10.747, 3.866], [0.0, -4.619, 3.866], [-4.557, -0.401, 4.196], [-3.038, -6.529, 4.196], [-1.519, -0.401, 4.196], [0.0, -6.529, 4.196], [-4.557, -7.522, 4.484], [-3.038, -1.394, 4.484], [-1.519, -7.522, 4.484], [0.0, -1.394, 4.484], [-4.55, -4.298, 5.055], [-3.04, -10.358, 5.04], [-1.518, -4.29, 5.049], [0.004, -10.34, 5.026], [-4.546, -7.957, 6.297], [-3.085, -1.829, 6.261], [-1.478, -8.024, 6.248], [-0.055, -1.848, 6.257], [-3.02, -10.905, 6.777], [-6.051, -10.837, 6.769], [-1.517, -4.688, 6.823], [-4.541, -4.706, 6.832], [-6.069, -5.679, 7.18], [-3.016, -5.702, 7.215], [-1.48, -11.753, 7.186], [-4.562, -11.762, 7.185], [-2.975, -7.636, 7.338], [0.007, -7.539, 7.385], [-1.617, -1.406, 7.495], [-4.672, -1.416, 7.491], [-5.87, -9.485, 8.137], [-2.867, -9.605, 8.146], [-4.718, -3.468, 8.198], [-1.686, -3.494, 8.224], [-3.177, -1.301, 8.73], [-0.146, -1.336, 8.746], [-1.408, -7.47, 8.777], [-4.127, -7.433, 8.935], [-1.229, -9.332, 9.374], [-4.282, -9.312, 9.405], [-3.283, -3.008, 9.418], [-0.234, -3.057, 9.422], [-2.761, -6.567, 9.943], [-3.525, -4.774, 10.373], [-1.004, -11.001, 10.553], [-0.419, -4.754, 10.505], [-4.085, -11.004, 10.571], [-5.644, -8.942, 10.706], [-2.585, -9.063, 10.702], [-4.942, -2.737, 10.796], [-1.946, -2.78, 10.807], [-2.534, -10.886, 11.875], [-5.581, -10.822, 11.892], [-1.979, -4.686, 11.866], [-5.052, -4.599, 11.883], [-2.262, -7.822, 12.251], [-5.312, -7.827, 12.252], [-5.234, -1.67, 12.32], [-2.2, -1.701, 12.326], [-0.731, -0.135, 13.68], [-3.768, -0.141, 13.695], [-3.737, -6.265, 13.549], [-0.67, -6.262, 13.586], [-0.774, -9.393, 13.792], [-3.816, -9.389, 13.786], [-3.679, -3.342, 13.825], [-0.626, -3.344, 13.826], [-5.296, -10.886, 15.333], [-5.302, -7.715, 15.444], [-5.22, -4.897, 15.446], [-5.25, -1.772, 15.347], [-2.26, -10.88, 15.329], [-2.268, -7.717, 15.465], [-2.189, -4.924, 15.394], [-2.211, -1.781, 15.346], [-0.722, -0.201, 16.832], [-0.742, -9.391, 16.936], [-0.697, -6.324, 17.338], [-0.687, -3.252, 16.948], [-3.762, -0.203, 16.837], [-3.787, -9.392, 16.936], [-3.74, -6.324, 17.339], [-3.724, -3.25, 16.954], [-5.274, -11.046, 18.818], [-5.26, -8.088, 18.811], [-5.261, -4.565, 18.821], [-5.273, -1.587, 18.815], [-2.234, -11.046, 18.811], [-2.221, -8.086, 18.812], [-2.221, -4.568, 18.822], [-2.233, -1.587, 18.822], [-0.714, -0.185, 20.801], [-0.68, -9.389, 20.698], [-0.699, -6.323, 20.295], [-0.739, -3.25, 20.684], [-3.755, -0.184, 20.796], [-3.717, -9.391, 20.693], [-3.742, -6.324, 20.293], [-3.784, -3.25, 20.685], [-5.242, -10.876, 22.289], [-5.213, -7.742, 22.192], [-5.303, -4.926, 22.185], [-5.29, -1.762, 22.299], [-2.204, -10.867, 22.29], [-2.182, -7.718, 22.242], [-2.269, -4.924, 22.164], [-2.254, -1.765, 22.301]]}, "structure_relaxed_in_r2scan": {"lattice_angstrom": [[-6.077, 0.0, 0.0], [0.0, -12.256, 0.0], [-0.014, 2.201, 37.467]], "species": ["Ru", "Ru", "Ru", "Ru", "Ru", "Ru", "Ru", "Ru", "Ga", "Ga", "Ta", "Ga", "Ta", "Ta", "Ta", "Ta", "O", "O", "O", "O", "O", "O", "O", "O", "Ga", "Ga", "Ga", "Ga", "Ga", "O", "O", "O", "O", "O", "O", "O", "O", "Ga", "Ga", "Ga", "Ga", "O", "O", "O", "O", "Ga", "Ga", "Ga", "Ga", "O", "O", "O", "O", "O", "O", "O", "O", "Ga", "Ga", "Ga", "Ga", "O", "O", "O", "O", "Ga", "Ga", "Ga", "Ga", "O", "O", "O", "O", "O", "O", "O", "O", "Ga", "Ga", "Ga", "Ga", "O", "O", "O", "O", "Ga", "Ga", "Ga", "Ga", "O", "O", "O", "O", "O", "O", "O", "O", "Ga", "Ga", "Ga", "Ga", "O", "O", "O", "O", "Ga", "Ga", "Ga", "Ga", "O", "O", "O", "O", "O", "O", "O", "O", "Ga", "Ga", "Ga", "Ga", "O", "O", "O", "O", "Ga", "Ga", "Ga", "Ga", "O", "O", "O", "O", "O", "O", "O", "O", "Ga", "Ga", "Ga", "Ga", "O", "O", "O", "O", "Ga", "Ga", "Ga", "Ga", "O", "O", "O", "O", "O", "O", "O", "O", "Ga", "Ga", "Ga", "Ga", "Ga", "O", "O", "O", "O", "O", "O", "O", "O", "Ta", "Ta", "Ta", "Ta", "Ta", "Ga", "Ga", "Ga", "Ru", "Ru", "Ru", "Ru", "Ru", "Ru", "Ru", "Ru", "Ta", "Ta", "Ta", "Ta", "Ta", "Ta", "Ta", "Ta", "Ru", "Ru", "Ru", "Ru", "Ru", "Ru", "Ru", "Ru", "Ta", "Ta", "Ta", "Ta", "Ta", "Ta", "Ta", "Ta", "Ru", "Ru", "Ru", "Ru", "Ru", "Ru", "Ru", "Ru", "Ta", "Ta", "Ta", "Ta", "Ta", "Ta", "Ta", "Ta"], "cartesian_positions_angstrom": [[-0.633, -11.612, -13.754], [-3.674, -11.607, -13.744], [-3.809, -5.529, -13.792], [-0.749, -5.543, -13.806], [-0.654, -8.736, -13.529], [-3.754, -8.715, -13.47], [-3.754, -2.571, -13.659], [-0.717, -2.588, -13.65], [-2.186, -0.986, -12.337], [-5.235, -1.027, -12.334], [-2.234, -7.143, -12.304], [-5.3, -7.12, -12.28], [-5.032, -10.393, -11.835], [-1.947, -10.274, -11.811], [-5.606, -4.163, -11.896], [-2.568, -4.084, -11.876], [-1.924, -12.245, -10.758], [-4.933, -12.297, -10.752], [-2.598, -5.975, -10.732], [-5.668, -6.063, -10.703], [-4.103, -4.02, -10.571], [-1.041, -4.019, -10.559], [-0.409, -10.254, -10.467], [-3.523, -10.239, -10.352], [-2.752, -8.423, -9.958], [-0.271, -11.995, -9.438], [-3.314, -12.037, -9.43], [-4.271, -5.693, -9.428], [-1.209, -5.684, -9.414], [-4.126, -7.57, -8.936], [-1.404, -7.53, -8.764], [-0.163, -1.439, -8.708], [-3.19, -1.471, -8.703], [-1.693, -11.55, -8.192], [-4.726, -11.567, -8.173], [-2.863, -5.394, -8.151], [-5.87, -5.526, -8.134], [-4.69, -1.334, -7.483], [-1.638, -1.34, -7.481], [0.016, -7.469, -7.4], [-2.967, -7.363, -7.352], [-4.576, -3.238, -7.123], [-1.493, -3.244, -7.116], [-3.008, -9.303, -7.187], [-6.062, -9.326, -7.152], [-4.533, -10.31, -6.84], [-1.51, -10.329, -6.828], [-6.066, -4.187, -6.772], [-3.034, -4.114, -6.78], [-4.539, -7.066, -6.29], [-3.097, -0.922, -6.238], [-1.471, -7.001, -6.24], [-0.062, -0.907, -6.236], [-4.549, -10.705, -5.046], [-3.042, -4.656, -5.028], [-1.518, -10.713, -5.038], [0.002, -4.673, -5.014], [-4.557, -7.505, -4.484], [-3.038, -1.377, -4.484], [-1.519, -7.505, -4.484], [0.0, -1.377, -4.484], [-4.557, -2.371, -4.196], [-3.038, -8.498, -4.196], [-1.519, -2.371, -4.196], [0.0, -8.498, -4.196], [-4.557, -4.28, -3.866], [-3.038, -10.408, -3.866], [-1.519, -4.28, -3.866], [0.0, -10.408, -3.866], [-4.557, -6.171, -3.178], [-3.038, -0.043, -3.178], [-1.519, -6.171, -3.178], [0.0, -0.043, -3.178], [-4.557, -10.242, -2.462], [-3.038, -4.115, -2.462], [-1.519, -10.242, -2.462], [0.0, -4.115, -2.462], [-4.557, -12.133, -1.775], [-3.038, -6.005, -1.775], [-1.519, -12.133, -1.775], [0.0, -6.005, -1.775], [-4.557, -1.787, -1.445], [-3.038, -7.915, -1.445], [-1.519, -1.787, -1.445], [0.0, -7.915, -1.445], [-4.557, -8.908, -1.156], [-3.038, -2.78, -1.156], [-1.519, -8.908, -1.156], [0.0, -2.78, -1.156], [-4.557, -5.652, -0.616], [-3.038, -11.78, -0.616], [-1.519, -5.652, -0.616], [0.0, -11.78, -0.616], [-4.557, -9.376, 0.616], [-3.038, -3.248, 0.616], [-1.519, -9.376, 0.616], [0.0, -3.248, 0.616], [-4.557, -6.119, 1.156], [-3.038, -12.247, 1.156], [-1.519, -6.119, 1.156], [0.0, -12.247, 1.156], [-4.557, -0.985, 1.445], [-3.038, -7.113, 1.445], [-1.519, -0.985, 1.445], [0.0, -7.113, 1.445], [-4.557, -2.894, 1.775], [-3.038, -9.022, 1.775], [-1.519, -2.894, 1.775], [0.0, -9.022, 1.775], [-4.557, -4.785, 2.462], [-3.038, -10.913, 2.462], [-1.519, -4.785, 2.462], [0.0, -10.913, 2.462], [-4.557, -8.857, 3.178], [-3.038, -2.729, 3.178], [-1.519, -8.857, 3.178], [0.0, -2.729, 3.178], [-4.557, -10.747, 3.866], [-3.038, -4.619, 3.866], [-1.519, -10.747, 3.866], [0.0, -4.619, 3.866], [-4.557, -0.401, 4.196], [-3.038, -6.529, 4.196], [-1.519, -0.401, 4.196], [0.0, -6.529, 4.196], [-4.557, -7.522, 4.484], [-3.038, -1.394, 4.484], [-1.519, -7.522, 4.484], [0.0, -1.394, 4.484], [-4.549, -4.321, 5.047], [-3.042, -10.377, 5.028], [-1.518, -4.313, 5.04], [0.002, -10.36, 5.015], [-4.539, -7.956, 6.285], [-3.095, -1.847, 6.243], [-1.466, -8.024, 6.235], [-0.061, -1.866, 6.239], [-3.035, -10.92, 6.778], [-6.067, -10.849, 6.77], [-1.509, -4.692, 6.831], [-4.533, -4.71, 6.843], [-6.061, -5.695, 7.151], [-3.008, -5.716, 7.192], [-1.495, -11.791, 7.122], [-4.577, -11.798, 7.127], [-2.964, -7.661, 7.339], [0.019, -7.552, 7.398], [-1.636, -1.436, 7.492], [-4.691, -1.445, 7.494], [-5.873, -9.502, 8.115], [-2.871, -9.624, 8.13], [-4.725, -3.468, 8.193], [-1.693, -3.489, 8.216], [-3.189, -1.302, 8.715], [-0.164, -1.335, 8.725], [-1.41, -7.488, 8.75], [-4.135, -7.447, 8.914], [-1.212, -9.337, 9.391], [-4.276, -9.326, 9.41], [-3.312, -2.989, 9.448], [-0.269, -3.036, 9.456], [-2.769, -6.578, 9.934], [-3.538, -4.773, 10.378], [-1.048, -11.019, 10.526], [-0.41, -4.771, 10.503], [-4.119, -11.018, 10.541], [-5.683, -8.959, 10.669], [-2.614, -9.059, 10.685], [-4.942, -2.728, 10.784], [-1.931, -2.791, 10.791], [-2.582, -10.962, 11.835], [-5.623, -10.879, 11.861], [-1.959, -4.756, 11.839], [-5.039, -4.62, 11.87], [-2.242, -7.884, 12.248], [-5.309, -7.909, 12.253], [-5.252, -1.753, 12.368], [-2.201, -1.801, 12.373], [-0.724, -0.208, 13.654], [-3.758, -0.225, 13.662], [-3.748, -6.317, 13.448], [-0.665, -6.293, 13.523], [-0.775, -9.478, 13.734], [-3.816, -9.492, 13.721], [-3.688, -3.423, 13.821], [-0.643, -3.42, 13.832], [-5.309, -10.965, 15.31], [-5.298, -7.818, 15.39], [-5.222, -4.973, 15.458], [-5.258, -1.858, 15.375], [-2.275, -10.944, 15.303], [-2.287, -7.783, 15.426], [-2.213, -5.003, 15.426], [-2.22, -1.872, 15.371], [-0.733, -0.26, 16.793], [-0.747, -9.481, 16.88], [-0.732, -6.438, 17.223], [-0.711, -3.315, 17.082], [-3.766, -0.258, 16.796], [-3.8, -9.48, 16.89], [-3.773, -6.437, 17.238], [-3.752, -3.311, 17.094], [-5.292, -11.06, 18.745], [-5.29, -8.194, 18.747], [-5.287, -4.833, 18.712], [-5.281, -1.557, 18.719], [-2.248, -11.044, 18.753], [-2.243, -8.191, 18.748], [-2.242, -4.827, 18.725], [-2.24, -1.564, 18.724], [-0.734, -0.274, 20.66], [-0.708, -9.5, 20.618], [-0.72, -6.421, 20.226], [-0.729, -3.338, 20.333], [-3.763, -0.279, 20.656], [-3.743, -9.508, 20.613], [-3.766, -6.427, 20.216], [-3.783, -3.339, 20.327], [-5.262, -10.986, 22.164], [-5.233, -7.847, 22.097], [-5.291, -5.005, 21.993], [-5.308, -1.876, 22.069], [-2.223, -10.982, 22.178], [-2.214, -7.8, 22.13], [-2.273, -5.01, 21.953], [-2.272, -1.906, 22.092]]}}, {"contact_face": "(101)", "contact_strains_percent": [0.6, 0.1], "area_angstrom2": 55.9, "formula": "Ga48O72Ru24Ta24", "electron_barrier_eV": 0.07, "hole_barrier_eV": 4.12, "interface_energy_J_per_m2": 0.96, "rough_electron_barriers_at_the_semiconductors_upper_and_lower_faces_from_the_field_in_its_middle_eV": [0.3, -0.16], "k_mesh": [4, 4, 1], "largest_force_eV_per_angstrom": 0.119, "relaxation_settled": true, "thickest_mixed_layer_angstrom": 0.0, "contact_atoms": 48, "contact_atoms_over_3.6_angstrom_from_the_semiconductors": 32, "structure_from_the_learned_potential": {"lattice_angstrom": [[4.557, 6.128, 0.0], [-4.557, 6.128, 0.0], [0.301, 2.395, 36.326]], "species": ["Ta", "Ta", "Ta", "Ta", "Ru", "Ru", "Ru", "Ru", "Ru", "Ru", "Ru", "Ru", "Ta", "Ta", "Ta", "Ta", "O", "O", "O", "Ga", "Ga", "Ga", "O", "O", "O", "Ga", "Ga", "Ga", "O", "O", "O", "O", "O", "O", "Ga", "Ga", "Ga", "O", "O", "O", "Ga", "Ga", "Ga", "O", "O", "O", "O", "O", "O", "Ga", "Ga", "Ga", "O", "O", "O", "Ga", "Ga", "Ga", "O", "O", "O", "O", "O", "O", "Ga", "Ga", "Ga", "O", "O", "O", "Ga", "Ga", "Ga", "O", "O", "O", "O", "O", "O", "Ga", "Ga", "Ga", "O", "O", "O", "Ga", "Ga", "Ga", "O", "O", "O", "O", "O", "O", "Ga", "Ga", "Ga", "O", "O", "O", "Ga", "Ga", "Ga", "O", "O", "O", "O", "O", "O", "Ga", "Ga", "Ga", "O", "O", "O", "Ga", "Ga", "Ga", "O", "O", "O", "O", "O", "O", "Ga", "Ga", "Ga", "O", "O", "O", "Ga", "Ga", "Ga", "O", "O", "O", "Ta", "Ta", "Ta", "Ta", "Ru", "Ru", "Ru", "Ru", "Ru", "Ru", "Ru", "Ru", "Ta", "Ta", "Ta", "Ta", "Ta", "Ta", "Ta", "Ta", "Ru", "Ru", "Ru", "Ru", "Ta", "Ta", "Ta", "Ta", "Ru", "Ru", "Ru", "Ru"], "cartesian_positions_angstrom": [[-0.056, 11.166, -14.843], [0.037, 8.134, -14.991], [-0.085, 2.037, -14.622], [-0.058, 5.15, -14.752], [-2.213, 3.516, -14.587], [2.176, 3.54, -14.728], [2.313, 6.61, -14.555], [-2.343, 6.605, -14.682], [0.016, 0.483, -12.697], [-0.052, 9.684, -12.818], [-0.036, 6.648, -12.715], [0.011, 3.628, -12.55], [2.312, 5.07, -12.408], [-2.34, 5.064, -12.403], [-2.152, 8.106, -12.317], [2.098, 8.131, -12.257], [-2.985, 6.41, -10.944], [2.958, 6.413, -10.975], [0.001, 6.33, -10.558], [0.001, 9.565, -10.404], [-1.366, 3.488, -10.213], [1.367, 3.466, -10.219], [-1.607, 8.461, -10.082], [1.604, 8.45, -10.064], [-0.007, 2.338, -9.604], [-0.001, 0.484, -9.482], [-1.468, 6.635, -9.414], [1.464, 6.618, -9.403], [-0.006, 10.851, -8.994], [-1.523, 4.723, -8.806], [1.542, 4.7, -8.817], [-3.031, 6.734, -8.159], [3.026, 6.733, -8.151], [0.0, 6.779, -8.04], [-3.022, 4.832, -7.443], [3.025, 4.834, -7.44], [0.008, 4.848, -7.368], [-1.523, 9.052, -7.245], [1.518, 9.048, -7.234], [-0.002, 2.953, -7.034], [-3.038, 8.084, -6.81], [3.037, 8.082, -6.806], [-0.005, 8.136, -6.762], [-1.527, 5.204, -6.277], [0.005, 11.272, -6.325], [1.537, 5.221, -6.27], [3.033, 7.6, -5.057], [0.001, 7.618, -5.039], [-3.037, 7.608, -5.059], [-1.519, 4.751, -4.484], [0.0, 10.878, -4.484], [1.519, 4.751, -4.484], [-1.519, 9.885, -4.196], [0.0, 3.757, -4.196], [1.519, 9.885, -4.196], [-1.519, 7.976, -3.866], [0.0, 1.848, -3.866], [1.519, 7.976, -3.866], [-1.519, 6.085, -3.178], [0.0, 12.213, -3.178], [1.519, 6.085, -3.178], [3.038, 8.141, -2.462], [0.0, 8.141, -2.462], [-3.038, 8.141, -2.462], [3.038, 6.251, -1.775], [0.0, 6.251, -1.775], [-3.038, 6.251, -1.775], [3.038, 4.341, -1.445], [0.0, 4.341, -1.445], [-3.038, 4.341, -1.445], [-1.519, 3.348, -1.156], [0.0, 9.476, -1.156], [1.519, 3.348, -1.156], [-1.519, 6.604, -0.616], [0.0, 0.476, -0.616], [1.519, 6.604, -0.616], [-1.519, 2.88, 0.616], [0.0, 9.008, 0.616], [1.519, 2.88, 0.616], [-1.519, 6.136, 1.156], [0.0, 0.008, 1.156], [1.519, 6.136, 1.156], [3.038, 5.143, 1.445], [0.0, 5.143, 1.445], [-3.038, 5.143, 1.445], [-1.519, 9.361, 1.775], [0.0, 3.233, 1.775], [1.519, 9.361, 1.775], [-1.519, 7.471, 2.462], [0.0, 1.343, 2.462], [1.519, 7.471, 2.462], [-1.519, 3.399, 3.178], [0.0, 9.527, 3.178], [1.519, 3.399, 3.178], [3.038, 7.636, 3.866], [0.0, 7.636, 3.866], [-3.038, 7.636, 3.866], [3.038, 5.727, 4.196], [0.0, 5.727, 4.196], [-3.038, 5.727, 4.196], [-1.519, 4.734, 4.484], [0.0, 10.861, 4.484], [1.519, 4.734, 4.484], [-1.516, 8.017, 5.051], [0.0, 1.882, 5.052], [1.518, 7.991, 5.038], [-1.508, 4.276, 6.274], [-0.023, 10.392, 6.27], [1.518, 4.334, 6.32], [1.525, 7.478, 6.765], [-0.001, 1.405, 6.804], [-1.511, 7.533, 6.803], [-3.034, 6.547, 7.04], [3.045, 6.56, 7.237], [0.004, 6.563, 7.231], [-3.045, 4.645, 7.36], [-0.011, 4.652, 7.443], [3.045, 4.65, 7.443], [1.52, 8.85, 8.03], [-0.003, 2.748, 8.151], [-1.504, 8.874, 8.144], [-1.517, 4.765, 8.804], [-0.012, 10.904, 8.805], [1.514, 4.774, 9.005], [-1.563, 2.844, 9.399], [0.05, 8.992, 9.411], [1.529, 2.882, 9.5], [-3.036, 7.142, 9.593], [3.121, 7.14, 10.084], [-0.09, 7.158, 10.095], [-4.412, 6.002, 10.205], [-1.676, 6.0, 10.21], [1.516, 6.053, 10.416], [1.535, 9.292, 10.546], [-1.424, 9.23, 10.924], [-0.06, 3.076, 10.919], [-0.852, 1.355, 12.289], [-0.624, 7.505, 12.28], [-0.813, 10.519, 12.442], [-0.654, 4.41, 12.375], [-3.044, 5.902, 12.55], [1.485, 8.962, 12.649], [1.568, 5.835, 12.831], [1.566, 2.847, 12.846], [-0.823, 2.87, 14.56], [-0.66, 9.004, 14.718], [3.91, 5.978, 14.745], [-0.817, 5.957, 14.609], [-2.944, 4.41, 14.658], [-2.954, 7.502, 14.764], [1.576, 7.39, 14.819], [1.48, 4.35, 15.019], [-0.405, 10.542, 16.985], [-0.404, 1.651, 17.009], [-0.452, 4.417, 17.123], [-0.42, 7.182, 17.054], [1.682, 8.994, 16.867], [-2.881, 5.949, 16.875], [2.061, 2.839, 17.2], [2.061, 5.976, 17.186], [2.234, 4.414, 19.363], [2.231, 7.773, 19.306], [-2.287, 4.43, 19.212], [-2.309, 7.203, 19.303], [-0.232, 8.986, 19.154], [4.318, 5.996, 19.152], [0.129, 2.896, 19.468], [0.15, 5.963, 19.481]]}, "structure_relaxed_in_r2scan": {"lattice_angstrom": [[4.557, 6.128, 0.0], [-4.557, 6.128, 0.0], [0.2, 2.271, 36.322]], "species": ["Ta", "Ta", "Ta", "Ta", "Ru", "Ru", "Ru", "Ru", "Ru", "Ru", "Ru", "Ru", "Ta", "Ta", "Ta", "Ta", "O", "O", "O", "Ga", "Ga", "Ga", "O", "O", "O", "Ga", "Ga", "Ga", "O", "O", "O", "O", "O", "O", "Ga", "Ga", "Ga", "O", "O", "O", "Ga", "Ga", "Ga", "O", "O", "O", "O", "O", "O", "Ga", "Ga", "Ga", "O", "O", "O", "Ga", "Ga", "Ga", "O", "O", "O", "O", "O", "O", "Ga", "Ga", "Ga", "O", "O", "O", "Ga", "Ga", "Ga", "O", "O", "O", "O", "O", "O", "Ga", "Ga", "Ga", "O", "O", "O", "Ga", "Ga", "Ga", "O", "O", "O", "O", "O", "O", "Ga", "Ga", "Ga", "O", "O", "O", "Ga", "Ga", "Ga", "O", "O", "O", "O", "O", "O", "Ga", "Ga", "Ga", "O", "O", "O", "Ga", "Ga", "Ga", "O", "O", "O", "O", "O", "O", "Ga", "Ga", "Ga", "O", "O", "O", "Ga", "Ga", "Ga", "O", "O", "O", "Ta", "Ta", "Ta", "Ta", "Ru", "Ru", "Ru", "Ru", "Ru", "Ru", "Ru", "Ru", "Ta", "Ta", "Ta", "Ta", "Ta", "Ta", "Ta", "Ta", "Ru", "Ru", "Ru", "Ru", "Ta", "Ta", "Ta", "Ta", "Ru", "Ru", "Ru", "Ru"], "cartesian_positions_angstrom": [[-0.043, 11.136, -14.843], [0.035, 8.106, -14.992], [-0.074, 2.036, -14.622], [-0.047, 5.168, -14.78], [-2.198, 3.528, -14.529], [2.189, 3.54, -14.671], [2.387, 6.619, -14.51], [-2.381, 6.615, -14.663], [0.029, 0.458, -12.599], [-0.048, 9.672, -12.764], [-0.05, 6.63, -12.691], [0.021, 3.635, -12.471], [2.318, 5.102, -12.452], [-2.331, 5.099, -12.462], [-2.17, 8.13, -12.393], [2.084, 8.129, -12.306], [-3.014, 6.362, -10.886], [2.976, 6.402, -10.946], [-0.0, 6.337, -10.533], [-0.015, 9.556, -10.379], [-1.35, 3.478, -10.214], [1.346, 3.455, -10.217], [-1.629, 8.463, -10.058], [1.615, 8.468, -10.051], [-0.012, 2.329, -9.526], [0.008, 0.467, -9.501], [-1.481, 6.635, -9.428], [1.462, 6.636, -9.408], [-0.011, 10.84, -8.927], [-1.522, 4.715, -8.789], [1.518, 4.71, -8.797], [-3.025, 6.734, -8.12], [3.016, 6.732, -8.131], [-0.003, 6.78, -8.018], [-3.027, 4.843, -7.444], [3.024, 4.839, -7.451], [-0.002, 4.863, -7.379], [-1.53, 9.062, -7.163], [1.527, 9.063, -7.164], [-0.002, 2.971, -6.979], [-3.047, 8.084, -6.81], [3.044, 8.082, -6.814], [-0.002, 8.134, -6.762], [-1.535, 5.219, -6.248], [-0.002, 11.291, -6.291], [1.533, 5.218, -6.25], [3.031, 7.615, -5.035], [-0.0, 7.638, -5.014], [-3.032, 7.615, -5.033], [-1.519, 4.751, -4.484], [0.0, 10.878, -4.484], [1.519, 4.751, -4.484], [-1.519, 9.885, -4.196], [0.0, 3.757, -4.196], [1.519, 9.885, -4.196], [-1.519, 7.976, -3.866], [0.0, 1.848, -3.866], [1.519, 7.976, -3.866], [-1.519, 6.085, -3.178], [0.0, 12.213, -3.178], [1.519, 6.085, -3.178], [3.038, 8.141, -2.462], [0.0, 8.141, -2.462], [-3.038, 8.141, -2.462], [3.038, 6.251, -1.775], [0.0, 6.251, -1.775], [-3.038, 6.251, -1.775], [3.038, 4.341, -1.445], [0.0, 4.341, -1.445], [-3.038, 4.341, -1.445], [-1.519, 3.348, -1.156], [0.0, 9.476, -1.156], [1.519, 3.348, -1.156], [-1.519, 6.604, -0.616], [0.0, 0.476, -0.616], [1.519, 6.604, -0.616], [-1.519, 2.88, 0.616], [0.0, 9.008, 0.616], [1.519, 2.88, 0.616], [-1.519, 6.136, 1.156], [0.0, 0.008, 1.156], [1.519, 6.136, 1.156], [3.038, 5.143, 1.445], [0.0, 5.143, 1.445], [-3.038, 5.143, 1.445], [-1.519, 9.361, 1.775], [0.0, 3.233, 1.775], [1.519, 9.361, 1.775], [-1.519, 7.471, 2.462], [0.0, 1.343, 2.462], [1.519, 7.471, 2.462], [-1.519, 3.399, 3.178], [0.0, 9.527, 3.178], [1.519, 3.399, 3.178], [3.038, 7.636, 3.866], [0.0, 7.636, 3.866], [-3.038, 7.636, 3.866], [3.038, 5.727, 4.196], [0.0, 5.727, 4.196], [-3.038, 5.727, 4.196], [-1.519, 4.734, 4.484], [0.0, 10.861, 4.484], [1.519, 4.734, 4.484], [-1.511, 8.014, 5.019], [-0.005, 1.886, 5.018], [1.52, 7.984, 5.011], [-1.504, 4.299, 6.254], [-0.002, 10.425, 6.252], [1.525, 4.358, 6.292], [1.525, 7.523, 6.775], [0.016, 1.457, 6.807], [-1.522, 7.586, 6.808], [-3.031, 6.575, 6.994], [3.06, 6.604, 7.167], [-0.01, 6.605, 7.168], [-3.03, 4.678, 7.394], [-0.01, 4.7, 7.453], [3.065, 4.701, 7.449], [1.528, 8.86, 8.047], [-0.014, 2.804, 8.102], [-1.483, 8.936, 8.104], [-1.542, 4.846, 8.785], [0.052, 10.979, 8.774], [1.527, 4.892, 8.889], [-1.535, 2.891, 9.426], [0.042, 9.027, 9.436], [1.542, 3.008, 9.504], [-3.018, 7.266, 9.611], [3.186, 7.165, 10.189], [-0.123, 7.17, 10.196], [-4.338, 6.045, 10.229], [-1.709, 6.048, 10.24], [1.532, 6.065, 10.444], [1.538, 9.254, 10.548], [-1.407, 9.561, 10.661], [-0.068, 3.374, 10.669], [-0.901, 1.145, 12.44], [-0.569, 7.293, 12.46], [-0.865, 10.295, 12.435], [-0.579, 4.181, 12.399], [-3.041, 5.806, 12.526], [1.49, 8.882, 12.638], [1.557, 5.681, 12.851], [1.601, 2.668, 12.94], [-0.866, 2.719, 14.602], [-0.629, 8.851, 14.777], [3.89, 5.806, 14.747], [-0.807, 5.796, 14.641], [-2.956, 4.277, 14.695], [-2.972, 7.347, 14.859], [1.577, 7.252, 14.891], [1.483, 4.185, 15.073], [-0.438, 10.414, 17.027], [-0.427, 1.489, 17.069], [-0.503, 4.264, 17.164], [-0.449, 7.057, 17.098], [1.662, 8.862, 16.905], [-2.885, 5.804, 16.925], [2.002, 2.711, 17.201], [1.989, 5.84, 17.192], [2.154, 4.298, 19.367], [2.153, 7.646, 19.306], [-2.36, 4.289, 19.259], [-2.387, 7.062, 19.314], [-0.281, 8.846, 19.214], [4.279, 5.849, 19.201], [0.065, 2.754, 19.495], [0.061, 5.832, 19.498]]}}, {"contact_face": "(100)", "contact_strains_percent": [3.6, -0.4], "area_angstrom2": 74.5, "formula": "Ga65O105Ru29Ta35", "electron_barrier_eV": 0.02, "hole_barrier_eV": 4.16, "interface_energy_J_per_m2": -0.5, "rough_electron_barriers_at_the_semiconductors_upper_and_lower_faces_from_the_field_in_its_middle_eV": [-0.03, 0.07], "k_mesh": [4, 4, 1], "largest_force_eV_per_angstrom": 0.06, "relaxation_settled": true, "thickest_mixed_layer_angstrom": 0.4, "contact_atoms": 64, "contact_atoms_over_3.6_angstrom_from_the_semiconductors": 36, "structure_from_the_learned_potential": {"lattice_angstrom": [[4.557, 6.128, 0.0], [-7.596, 6.128, 0.0], [-1.591, 1.616, 38.304]], "species": ["Ta", "Ta", "Ta", "Ta", "Ta", "Ta", "Ta", "Ru", "Ru", "Ru", "Ru", "Ru", "Ru", "Ru", "Ru", "Ta", "Ta", "Ta", "Ta", "Ta", "O", "Ta", "Ta", "O", "O", "O", "O", "O", "O", "O", "O", "O", "Ga", "Ga", "Ga", "Ga", "O", "O", "O", "Ga", "Ga", "Ga", "Ga", "O", "O", "O", "O", "O", "O", "O", "O", "Ga", "Ga", "Ga", "Ga", "O", "O", "O", "O", "Ga", "Ga", "Ga", "Ga", "O", "O", "O", "O", "O", "O", "O", "O", "Ga", "Ga", "Ga", "Ga", "O", "O", "O", "O", "Ga", "Ga", "Ga", "Ga", "O", "O", "O", "O", "O", "O", "O", "O", "Ga", "Ga", "Ga", "Ga", "O", "O", "O", "O", "Ga", "Ga", "Ga", "Ga", "O", "O", "O", "O", "O", "O", "O", "O", "Ga", "Ga", "Ga", "Ga", "O", "O", "O", "O", "Ga", "Ga", "Ga", "Ga", "O", "O", "O", "O", "O", "O", "O", "O", "Ga", "Ga", "Ga", "Ga", "O", "O", "O", "O", "Ga", "Ga", "Ga", "Ga", "O", "O", "O", "O", "O", "O", "O", "O", "Ga", "Ga", "Ga", "Ga", "O", "O", "O", "O", "Ga", "Ga", "Ga", "Ga", "O", "O", "O", "O", "O", "O", "O", "O", "Ga", "Ga", "Ga", "Ga", "O", "O", "O", "Ga", "Ga", "Ga", "Ga", "O", "O", "O", "O", "O", "O", "O", "O", "O", "Ta", "Ta", "Ta", "Ta", "Ta", "Ga", "Ta", "Ta", "Ru", "Ru", "Ru", "Ru", "Ru", "Ru", "Ru", "Ta", "Ta", "Ta", "Ta", "Ta", "Ta", "Ta", "Ru", "Ru", "Ru", "Ru", "Ru", "Ru", "Ru", "Ta", "Ta", "Ta", "Ta", "Ta", "Ta", "Ta", "Ru", "Ru", "Ru", "Ru", "Ru", "Ru", "Ru"], "cartesian_positions_angstrom": [[-2.969, 9.855, -16.281], [-4.602, 5.533, -16.458], [-3.036, 2.917, -16.439], [1.532, 1.999, -16.229], [3.064, 6.469, -16.309], [-1.481, 7.22, -16.023], [0.087, 4.583, -15.731], [-0.584, 9.582, -14.854], [-3.99, 7.438, -14.758], [-6.925, 5.955, -14.771], [-2.493, 4.906, -14.774], [2.68, 4.369, -14.67], [-0.926, 2.367, -14.585], [1.14, 6.944, -14.578], [-1.302, 7.211, -13.565], [-2.728, 9.324, -13.492], [1.413, 2.492, -13.447], [-3.188, 3.066, -13.178], [3.19, 6.389, -13.016], [-0.175, 5.053, -12.738], [-4.684, 7.321, -12.681], [-5.811, 5.523, -12.466], [-3.154, 5.947, -12.393], [1.138, 3.704, -11.858], [-1.785, 4.195, -11.773], [-2.611, 10.194, -11.728], [-4.34, 4.15, -11.715], [3.051, 6.253, -11.021], [0.01, 6.0, -10.826], [-6.072, 6.256, -10.662], [-3.032, 6.298, -10.512], [1.517, 8.395, -10.117], [-1.544, 3.352, -10.104], [1.484, 3.276, -10.089], [-2.978, 9.432, -10.078], [0.026, 9.472, -10.038], [-4.536, 8.488, -9.986], [-1.453, 8.42, -9.935], [-0.064, 2.302, -9.918], [1.525, 6.477, -9.721], [-0.042, 0.408, -9.574], [-1.424, 6.527, -9.523], [-4.561, 6.623, -9.372], [1.553, 4.671, -8.9], [-3.045, 10.818, -8.865], [-1.527, 4.665, -8.814], [-4.565, 4.691, -8.796], [3.02, 6.73, -8.246], [0.028, 6.727, -8.192], [-6.084, 6.763, -8.118], [-3.04, 6.758, -8.063], [3.034, 4.854, -7.435], [0.002, 4.85, -7.405], [-3.034, 4.862, -7.378], [-1.52, 10.986, -7.384], [-3.04, 2.913, -7.241], [-4.559, 9.064, -7.188], [-1.515, 9.062, -7.179], [-0.003, 2.928, -7.186], [-1.525, 1.922, -6.85], [0.003, 8.058, -6.826], [-6.08, 8.093, -6.784], [-3.036, 8.097, -6.771], [-3.052, 11.338, -6.286], [-4.56, 5.208, -6.264], [1.523, 5.203, -6.293], [-1.507, 5.211, -6.271], [0.002, 7.612, -5.066], [-1.522, 1.488, -5.079], [-3.039, 7.613, -5.034], [-6.077, 7.608, -5.044], [-3.038, 10.878, -4.484], [-4.557, 4.751, -4.484], [1.519, 4.751, -4.484], [-1.519, 4.751, -4.484], [0.0, 3.757, -4.196], [-4.557, 9.885, -4.196], [-3.038, 3.757, -4.196], [-1.519, 9.885, -4.196], [0.0, 1.848, -3.866], [-4.557, 7.976, -3.866], [1.519, 7.976, -3.866], [-1.519, 7.976, -3.866], [-3.038, 12.213, -3.178], [-4.557, 6.085, -3.178], [1.519, 6.085, -3.178], [-1.519, 6.085, -3.178], [0.0, 8.141, -2.462], [-1.519, 2.013, -2.462], [-3.038, 8.141, -2.462], [-6.076, 8.141, -2.462], [0.0, 6.251, -1.775], [3.038, 6.251, -1.775], [-3.038, 6.251, -1.775], [-6.076, 6.251, -1.775], [0.0, 4.341, -1.445], [3.038, 4.341, -1.445], [-3.038, 4.341, -1.445], [-1.519, 10.469, -1.445], [0.0, 9.476, -1.156], [-1.519, 3.348, -1.156], [-3.038, 9.476, -1.156], [1.519, 3.348, -1.156], [0.0, 0.476, -0.616], [-4.557, 6.604, -0.616], [1.519, 6.604, -0.616], [-1.519, 6.604, -0.616], [0.0, 9.008, 0.616], [-1.519, 2.88, 0.616], [-3.038, 9.008, 0.616], [1.519, 2.88, 0.616], [0.0, 0.008, 1.156], [-4.557, 6.136, 1.156], [1.519, 6.136, 1.156], [-1.519, 6.136, 1.156], [0.0, 5.143, 1.445], [3.038, 5.143, 1.445], [-3.038, 5.143, 1.445], [-6.076, 5.143, 1.445], [0.0, 3.233, 1.775], [-4.557, 9.361, 1.775], [-3.038, 3.233, 1.775], [-1.519, 9.361, 1.775], [0.0, 1.343, 2.462], [-4.557, 7.471, 2.462], [1.519, 7.471, 2.462], [-1.519, 7.471, 2.462], [0.0, 9.527, 3.178], [-1.519, 3.399, 3.178], [-3.038, 9.527, 3.178], [1.519, 3.399, 3.178], [0.0, 7.636, 3.866], [-1.519, 1.509, 3.866], [-3.038, 7.636, 3.866], [-6.076, 7.636, 3.866], [0.0, 5.727, 4.196], [3.038, 5.727, 4.196], [-3.038, 5.727, 4.196], [-6.076, 5.727, 4.196], [-4.557, 4.734, 4.484], [-1.519, 4.734, 4.484], [-3.038, 10.861, 4.484], [1.519, 4.734, 4.484], [0.005, 1.87, 5.077], [-4.56, 7.996, 5.066], [1.517, 8.006, 5.053], [-1.518, 7.998, 5.038], [-4.556, 4.272, 6.266], [-1.51, 4.266, 6.286], [-3.046, 10.395, 6.267], [1.516, 4.279, 6.285], [-1.523, 7.521, 6.778], [1.521, 7.529, 6.799], [-4.559, 7.549, 6.825], [0.012, 1.442, 6.848], [3.046, 6.558, 7.159], [-3.042, 6.543, 7.169], [-0.0, 6.549, 7.194], [-6.072, 6.57, 7.26], [-1.524, 10.741, 7.38], [-3.042, 4.622, 7.388], [3.038, 4.638, 7.391], [0.006, 4.627, 7.425], [-1.517, 8.851, 8.08], [-3.041, 2.723, 8.161], [-4.583, 8.89, 8.173], [0.031, 2.766, 8.233], [-3.012, 10.948, 8.8], [-4.55, 4.768, 8.809], [1.494, 4.835, 8.871], [-1.535, 4.79, 8.861], [-0.009, 8.99, 9.432], [-3.14, 9.089, 9.53], [-1.499, 2.973, 9.589], [1.538, 3.02, 9.687], [3.116, 7.214, 9.83], [-3.119, 7.173, 9.898], [-0.002, 7.118, 10.013], [1.584, 6.219, 10.064], [-4.588, 6.119, 10.04], [-7.574, 6.156, 10.056], [-1.575, 6.19, 10.057], [-6.063, 7.225, 10.172], [-1.539, 9.239, 10.565], [-3.062, 3.171, 10.804], [-4.562, 9.633, 10.785], [-0.009, 3.288, 10.955], [-4.81, 5.219, 11.673], [-1.885, 5.42, 11.709], [-2.764, 11.482, 11.734], [2.064, 5.909, 11.816], [-1.597, 9.677, 12.447], [-3.377, 4.017, 12.576], [3.256, 4.539, 12.827], [-0.079, 3.243, 12.93], [-5.958, 6.506, 12.991], [-3.677, 8.081, 12.921], [1.876, 7.1, 13.392], [-1.577, 6.52, 13.314], [-0.218, 8.362, 14.51], [-5.522, 8.812, 14.45], [-0.407, 1.145, 14.541], [0.5, 5.3, 14.55], [-2.053, 3.652, 14.689], [-3.775, 6.227, 14.66], [-1.818, 10.926, 14.71], [-2.88, 8.674, 15.616], [3.098, 5.083, 15.7], [-4.294, 4.113, 16.329], [1.756, 7.562, 16.273], [0.129, 3.278, 16.137], [-1.476, 5.992, 16.095], [-5.853, 6.75, 16.274], [0.649, 5.478, 17.593], [-1.957, 3.949, 17.722], [-0.904, 8.112, 17.539], [-3.506, 6.585, 17.589], [-2.454, 10.702, 17.52], [-5.148, 9.131, 17.474], [-0.496, 1.268, 17.583], [-1.401, 6.074, 19.24], [-4.564, 4.381, 19.068], [-3.012, 8.738, 19.03], [-5.891, 6.816, 19.14], [2.946, 5.36, 18.809], [0.208, 3.291, 19.259], [1.385, 8.045, 18.97], [0.821, 5.767, 20.594], [-2.163, 4.077, 20.688], [-0.944, 8.246, 20.682], [-3.56, 6.713, 20.619], [-2.497, 10.861, 20.51], [-5.11, 9.324, 20.547], [-1.005, 1.234, 20.485]]}, "structure_relaxed_in_r2scan": {"lattice_angstrom": [[4.557, 6.128, 0.0], [-7.596, 6.128, 0.0], [-1.537, 1.51, 38.287]], "species": ["Ta", "Ta", "Ta", "Ta", "Ta", "Ta", "Ta", "Ru", "Ru", "Ru", "Ru", "Ru", "Ru", "Ru", "Ru", "Ta", "Ta", "Ta", "Ta", "Ta", "O", "Ta", "Ta", "O", "O", "O", "O", "O", "O", "O", "O", "O", "Ga", "Ga", "Ga", "Ga", "O", "O", "O", "Ga", "Ga", "Ga", "Ga", "O", "O", "O", "O", "O", "O", "O", "O", "Ga", "Ga", "Ga", "Ga", "O", "O", "O", "O", "Ga", "Ga", "Ga", "Ga", "O", "O", "O", "O", "O", "O", "O", "O", "Ga", "Ga", "Ga", "Ga", "O", "O", "O", "O", "Ga", "Ga", "Ga", "Ga", "O", "O", "O", "O", "O", "O", "O", "O", "Ga", "Ga", "Ga", "Ga", "O", "O", "O", "O", "Ga", "Ga", "Ga", "Ga", "O", "O", "O", "O", "O", "O", "O", "O", "Ga", "Ga", "Ga", "Ga", "O", "O", "O", "O", "Ga", "Ga", "Ga", "Ga", "O", "O", "O", "O", "O", "O", "O", "O", "Ga", "Ga", "Ga", "Ga", "O", "O", "O", "O", "Ga", "Ga", "Ga", "Ga", "O", "O", "O", "O", "O", "O", "O", "O", "Ga", "Ga", "Ga", "Ga", "O", "O", "O", "O", "Ga", "Ga", "Ga", "Ga", "O", "O", "O", "O", "O", "O", "O", "O", "Ga", "Ga", "Ga", "Ga", "O", "O", "O", "Ga", "Ga", "Ga", "Ga", "O", "O", "O", "O", "O", "O", "O", "O", "O", "Ta", "Ta", "Ta", "Ta", "Ta", "Ga", "Ta", "Ta", "Ru", "Ru", "Ru", "Ru", "Ru", "Ru", "Ru", "Ta", "Ta", "Ta", "Ta", "Ta", "Ta", "Ta", "Ru", "Ru", "Ru", "Ru", "Ru", "Ru", "Ru", "Ta", "Ta", "Ta", "Ta", "Ta", "Ta", "Ta", "Ru", "Ru", "Ru", "Ru", "Ru", "Ru", "Ru"], "cartesian_positions_angstrom": [[-2.994, 9.841, -16.272], [-4.628, 5.52, -16.383], [-3.073, 2.92, -16.445], [1.517, 1.975, -16.2], [3.03, 6.461, -16.33], [-1.464, 7.228, -16.057], [0.107, 4.57, -15.817], [-0.646, 9.583, -14.796], [-4.021, 7.39, -14.701], [-7.013, 5.947, -14.677], [-2.478, 4.898, -14.722], [2.625, 4.333, -14.655], [-0.947, 2.355, -14.577], [1.1, 6.906, -14.535], [-1.324, 7.218, -13.591], [-2.796, 9.337, -13.434], [1.395, 2.487, -13.414], [-3.087, 3.088, -13.175], [3.15, 6.349, -13.03], [-0.165, 5.048, -12.815], [-4.671, 7.392, -12.58], [-5.79, 5.575, -12.505], [-3.139, 5.991, -12.378], [1.104, 3.688, -11.821], [-1.748, 4.183, -11.741], [-2.62, 10.208, -11.691], [-4.301, 4.184, -11.721], [3.076, 6.263, -10.958], [0.015, 6.026, -10.795], [-6.049, 6.263, -10.625], [-3.022, 6.33, -10.473], [1.534, 8.411, -10.049], [-1.518, 3.356, -10.092], [1.488, 3.288, -10.073], [-2.961, 9.437, -10.054], [0.043, 9.496, -10.069], [-4.53, 8.52, -9.894], [-1.43, 8.449, -9.847], [-0.047, 2.312, -9.81], [1.541, 6.487, -9.757], [-0.041, 0.406, -9.601], [-1.386, 6.536, -9.552], [-4.561, 6.633, -9.37], [1.553, 4.684, -8.858], [-3.031, 10.823, -8.817], [-1.519, 4.672, -8.777], [-4.552, 4.686, -8.766], [3.037, 6.733, -8.196], [0.01, 6.733, -8.143], [-6.065, 6.765, -8.072], [-3.064, 6.76, -8.017], [3.036, 4.879, -7.436], [0.003, 4.872, -7.412], [-3.031, 4.878, -7.387], [-1.516, 11.002, -7.392], [-3.036, 2.929, -7.154], [-4.56, 9.097, -7.096], [-1.52, 9.084, -7.09], [-0.0, 2.954, -7.094], [-1.517, 1.929, -6.849], [-0.001, 8.07, -6.827], [-6.076, 8.102, -6.781], [-3.041, 8.105, -6.766], [-3.047, 11.358, -6.256], [-4.558, 5.211, -6.238], [1.522, 5.226, -6.265], [-1.508, 5.224, -6.244], [0.001, 7.63, -5.037], [-1.519, 1.502, -5.048], [-3.04, 7.628, -5.004], [-6.075, 7.624, -5.016], [-3.038, 10.878, -4.484], [-4.557, 4.751, -4.484], [1.519, 4.751, -4.484], [-1.519, 4.751, -4.484], [0.0, 3.757, -4.196], [-4.557, 9.885, -4.196], [-3.038, 3.757, -4.196], [-1.519, 9.885, -4.196], [0.0, 1.848, -3.866], [-4.557, 7.976, -3.866], [1.519, 7.976, -3.866], [-1.519, 7.976, -3.866], [-3.038, 12.213, -3.178], [-4.557, 6.085, -3.178], [1.519, 6.085, -3.178], [-1.519, 6.085, -3.178], [0.0, 8.141, -2.462], [-1.519, 2.013, -2.462], [-3.038, 8.141, -2.462], [-6.076, 8.141, -2.462], [0.0, 6.251, -1.775], [3.038, 6.251, -1.775], [-3.038, 6.251, -1.775], [-6.076, 6.251, -1.775], [0.0, 4.341, -1.445], [3.038, 4.341, -1.445], [-3.038, 4.341, -1.445], [-1.519, 10.469, -1.445], [0.0, 9.476, -1.156], [-1.519, 3.348, -1.156], [-3.038, 9.476, -1.156], [1.519, 3.348, -1.156], [0.0, 0.476, -0.616], [-4.557, 6.604, -0.616], [1.519, 6.604, -0.616], [-1.519, 6.604, -0.616], [0.0, 9.008, 0.616], [-1.519, 2.88, 0.616], [-3.038, 9.008, 0.616], [1.519, 2.88, 0.616], [0.0, 0.008, 1.156], [-4.557, 6.136, 1.156], [1.519, 6.136, 1.156], [-1.519, 6.136, 1.156], [0.0, 5.143, 1.445], [3.038, 5.143, 1.445], [-3.038, 5.143, 1.445], [-6.076, 5.143, 1.445], [0.0, 3.233, 1.775], [-4.557, 9.361, 1.775], [-3.038, 3.233, 1.775], [-1.519, 9.361, 1.775], [0.0, 1.343, 2.462], [-4.557, 7.471, 2.462], [1.519, 7.471, 2.462], [-1.519, 7.471, 2.462], [0.0, 9.527, 3.178], [-1.519, 3.399, 3.178], [-3.038, 9.527, 3.178], [1.519, 3.399, 3.178], [0.0, 7.636, 3.866], [-1.519, 1.509, 3.866], [-3.038, 7.636, 3.866], [-6.076, 7.636, 3.866], [0.0, 5.727, 4.196], [3.038, 5.727, 4.196], [-3.038, 5.727, 4.196], [-6.076, 5.727, 4.196], [-4.557, 4.734, 4.484], [-1.519, 4.734, 4.484], [-3.038, 10.861, 4.484], [1.519, 4.734, 4.484], [0.004, 1.858, 5.047], [-4.56, 7.984, 5.032], [1.516, 7.986, 5.029], [-1.518, 7.984, 5.011], [-4.559, 4.26, 6.24], [-1.513, 4.249, 6.26], [-3.046, 10.386, 6.24], [1.512, 4.272, 6.262], [-1.524, 7.516, 6.776], [1.514, 7.527, 6.806], [-4.556, 7.541, 6.816], [0.004, 1.443, 6.847], [3.043, 6.547, 7.084], [-3.043, 6.52, 7.074], [-0.005, 6.528, 7.118], [-6.077, 6.557, 7.167], [-1.524, 10.727, 7.384], [-3.045, 4.603, 7.396], [3.035, 4.629, 7.396], [0.0, 4.613, 7.436], [-1.513, 8.85, 8.048], [-3.06, 2.726, 8.126], [-4.573, 8.89, 8.116], [0.024, 2.765, 8.195], [-3.027, 10.952, 8.753], [-4.564, 4.779, 8.772], [1.494, 4.84, 8.84], [-1.542, 4.783, 8.823], [-0.001, 8.994, 9.459], [-3.153, 9.076, 9.519], [-1.512, 2.982, 9.649], [1.516, 3.012, 9.69], [3.087, 7.207, 9.773], [-3.126, 7.151, 9.783], [-0.01, 7.098, 9.954], [1.574, 6.199, 10.094], [-4.595, 6.116, 10.042], [-7.605, 6.154, 10.036], [-1.589, 6.186, 10.044], [-6.084, 7.213, 10.086], [-1.556, 9.249, 10.529], [-3.09, 3.197, 10.773], [-4.565, 9.612, 10.719], [-0.014, 3.291, 10.909], [-4.855, 5.214, 11.646], [-1.912, 5.426, 11.679], [-2.799, 11.494, 11.696], [2.06, 5.906, 11.841], [-1.649, 9.661, 12.448], [-3.427, 4.057, 12.624], [3.281, 4.547, 12.893], [-0.014, 3.307, 12.952], [-6.019, 6.527, 12.951], [-3.728, 8.042, 12.874], [1.866, 7.178, 13.389], [-1.6, 6.497, 13.323], [-0.242, 8.366, 14.425], [-5.494, 8.834, 14.421], [-0.404, 1.164, 14.515], [0.541, 5.322, 14.55], [-1.98, 3.675, 14.596], [-3.747, 6.212, 14.636], [-1.832, 10.913, 14.64], [-2.894, 8.643, 15.654], [3.091, 5.121, 15.783], [-4.297, 4.098, 16.322], [1.743, 7.621, 16.216], [0.152, 3.277, 16.164], [-1.446, 5.971, 16.125], [-5.85, 6.72, 16.251], [0.712, 5.466, 17.601], [-1.933, 3.899, 17.695], [-0.866, 8.08, 17.531], [-3.521, 6.521, 17.596], [-2.408, 10.66, 17.497], [-5.165, 9.063, 17.494], [-0.471, 1.226, 17.586], [-1.391, 6.014, 19.235], [-4.52, 4.313, 19.044], [-2.973, 8.686, 19.016], [-5.839, 6.769, 19.149], [3.009, 5.277, 18.853], [0.236, 3.261, 19.25], [1.446, 7.928, 18.943], [0.85, 5.676, 20.589], [-2.139, 3.973, 20.664], [-0.855, 8.206, 20.64], [-3.529, 6.635, 20.63], [-2.436, 10.811, 20.508], [-5.083, 9.214, 20.55], [-0.925, 1.173, 20.524]]}}], "notes_on_the_results": {"notes": ["in cell 3 one or more of the contact's atoms have at least four O neighbours, as in their oxide, which the mixed layer's thickness can miss; the barrier is that of this reacted interface", "in cell 3 the two interfaces together hold much more O than the semiconductor's formula gives, as the search could add and remove atoms; a real contact with less O to draw on could have another barrier", "at electron barriers under 0.31 eV the Fermi level is inside r²SCAN's own conduction band, whose electrons may hold the barrier up", "a negative interface energy may mean that the two crystals gain by reacting, or may come from where a free chemical potential was put in its range. The barrier is that of the arrangements found, and another search could give a different one", "the search could add or remove atoms at the chemical potentials given, as if from a reservoir, and the interface energy includes what that gained; had the two crystals been their only source, with pure elements left over, the same cells would give 0.82 J/m², or less if those elements reacted in turn", "the learned potential has this contact's own cell up to 4% from r²SCAN's, so its choice of cells, and the strain energy that the interface energy rests on, are less sure", "the valence edge is the highest level on the k-mesh, without spin–orbit coupling, so the gap and the hole barrier may be a little over this method's converged values"]}, "run_times": ["structure search with the learned potential PET-MAD, 4 runs (168 to 234 atoms): 687 to 1,010 s each on 16 vCPUs (AMD EPYC).", "r²SCAN relaxation, 3 runs (168 to 234 atoms): 345 to 2,215 s each on 16 vCPUs (Intel Xeon).", "r²SCAN single point (226 atoms): 1,025 s on 16 vCPUs (Intel Xeon).", "r²SCAN single point (168 atoms): 216 s on 16 vCPUs (Intel Xeon).", "r²SCAN single point (234 atoms): 352 s on 60 vCPUs (Intel Xeon)."]}